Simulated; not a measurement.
{"formula": "ScZrPd2", "space_group": "P4/mmm", "property": "relaxed structure and formation energy", "method": {"name": "r²SCAN", "program": "dft", "known_error": "On alloys and other crystals with few anions or none in our tests, it missed measured formation enthalpies by 0.05 eV per atom and volumes by 1.5% on average. Its competing phases and elements may have used any of our builds. Put on one zero, their energies agreed within 0.13 meV per atom in nine of ten, but about one magnetic run in fifty ended in another state."}, "notes": ["A learned potential took the relaxation's first steps, and DFT finished it. No distortion of lower symmetry was looked for, except any that an order of spins or orbitals brings, so the crystal may be unstable against one.", "The hull is built from a list of measured and predicted phases of these elements, in the same method. Most of those were relaxed by a learned potential and then loosely by DFT, which in a few left the potential's cell as it was.", "In our tests the cohesive energies of 22 transition metals missed by 0.4 eV per atom on average, and a compound carries its elements' errors in proportion.", "The states at the Fermi level are averaged over about 0.1 eV.", "The formation energy is relative to hcp Sc (ferromagnetic in r²SCAN, unlike the real metal; the moments lower that metal by about 40 meV per Sc atom), ω-Zr (lower in r²SCAN than its usual form) and fcc Pd (ferromagnetic in r²SCAN, unlike the real metal; the moments lower that metal by about 10 meV per Pd atom).", "Our list of phases has no other structure of this formula, so none was compared."], "values": {"formation_energy_eV_per_atom": -0.736, "energy_above_hull_meV_per_atom": 58, "cohesive_energy_eV_per_atom": 5.22, "band_gap_eV": 0.0, "states_at_fermi_level_per_eV_per_atom": 0.88, "unenhanced_sommerfeld_coefficient_mJ_per_K2_per_mol_of_atoms": 2.06, "density_g_per_cm3": 7.93, "volume_Å3_per_atom": 18.28, "magnetic_order": "none", "dimensions_of_bonding": 3, "is_polar": false, "nearest_neighbours_Å": {"Sc–Pd": 2.88, "Zr–Pd": 2.88}, "neighbours": {"Sc": "8 Pd at 2.88 Å, 2 Sc at 3.22 Å and 4 Zr at 3.37 Å", "Zr": "8 Pd at 2.88 Å, 2 Zr at 3.22 Å and 4 Sc at 3.37 Å", "Pd": "4 Sc at 2.88 Å, 4 Zr at 2.88 Å and 6 Pd (2 at 3.22 and 4 at 3.37 Å)"}, "lowest_mixture_of_other_formulas": [{"formula": "ScPd", "space_group": "Pm-3m", "share_of_atoms": 0.5, "formation_energy_eV_per_atom": -0.908, "structure_is_from": "the Materials Project"}, {"formula": "ZrPd", "space_group": "Cmcm", "share_of_atoms": 0.5, "formation_energy_eV_per_atom": -0.68, "structure_is_from": "the Materials Project"}], "energy_above_that_mixture_meV_per_atom": 58}, "structure": {"cell": {"a": 4.765, "c": 3.221}, "sites": [["Sc", "1a", 0, 0, 0], ["Zr", "1c", 0.5, 0.5, 0], ["Pd", "2e", 0, 0.5, 0.5]], "relaxed_in": "r²SCAN", "before_relaxation": {"source": "a calculated one from the Alexandria database", "space_group": "P4/mmm", "cell": {"a": 4.837, "c": 3.17}, "sites": [["Sc", "1a", 0, 0, 0], ["Zr", "1c", 0.5, 0.5, 0], ["Pd", "2e", 0, 0.5, 0.5]]}}, "notes_on_the_results": {"notes": ["No lower state came from starting with parallel or opposed spins."]}, "run_times": {"relaxation_and_ground_state": ["The learned potential PET-MAD, first guess at the structure, which DFT may not use (4 atoms): 10 s on 4 vCPUs (AMD EPYC).", "r²SCAN single point, 16 runs: from 3 s (4 atoms, 432 k-points, light settings) to 47 s (8 atoms, 216 k-points, spin-polarised, light settings) on 4 vCPUs, summing to 4.5 min.", "r²SCAN relaxation (4 atoms, 504 k-points, 5 steps): 16 s on 4 vCPUs (Intel Xeon).", "r²SCAN relaxation (4 atoms, 2,744 k-points, 5 steps): 10 s on 16 vCPUs (Intel Xeon).", "r²SCAN single point with band energies (4 atoms, 588 k-points, bands at 284 k-points): 6 s on 4 vCPUs (AMD EPYC).", "Together these used 23 vCPU-minutes."]}}